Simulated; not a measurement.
{"formula": "KLiTiS3", "space_group": "C2/c", "property": "effective masses", "method": {"name": "r²SCAN without spin–orbit coupling or phonons, as the bare bands' conductivity masses, averaged over each edge's carriers at 300 K", "program": "The DFT code and BoltzTraP2 26.3.1", "known_error": "In our tests against HSE06 with spin–orbit coupling, r²SCAN's mean masses were 8% off for the electrons of 12 semiconductors and 13% off for the holes of nine, which were mostly too light."}, "notes": ["A carrier's mass is the harmonic mean over directions.", "The distance to the next band is the least at one k-point, among the states within 0.1 eV of the edge.", "Values are capped at 50 mₑ. A heavier mass is only rough, and the interpolation's noise can make it far too light.", "The remaining notes are on the crystal's structure and ground state.", "The gap in r²SCAN is typically 20 to 30% too narrow, by our tests."], "structure": {"cell": {"a": 6.657, "b": 12.508, "c": 6.49, "beta": 100.72}, "sites": [["K", "4e", 0, 0.2444, 0.25], ["Li", "4e", 0, 0.9297, 0.25], ["Ti", "4e", 0, 0.5569, 0.25], ["S", "4e", 0, 0.7334, 0.25], ["S", "8f", 0.238, 0.467, 0.5049]], "relaxed_in": "r²SCAN", "starting_structure": "a calculated one, made by putting other elements into a structure from the Materials Project or the Crystallography Open Database and relaxing it with the learned potential PET-OMat"}, "values": {"electron_mass_mₑ": 1.7, "electron_masses_by_direction_mₑ": {"at 6° from [101]": 1.1, "at 4° from [10−1]": 1.2, "along b": "over 50"}, "electron_density_of_states_mass_mₑ": 3.1, "effective_density_of_conduction_states_at_300_K_per_cm3": 1.4e+20, "conduction_bottom_at": "Γ", "distance_to_the_next_conduction_band_eV": 0.5, "hole_mass_mₑ": 0.69, "hole_masses_by_direction_mₑ": {"at 8° from the normal to the ab plane": 0.44, "at 8° from a": 0.64, "along b": 1.9}, "hole_density_of_states_mass_mₑ": 0.75, "effective_density_of_valence_states_at_300_K_per_cm3": 1.6e+19, "valence_top_at": "Γ", "distance_to_the_next_valence_band_eV": 0.31}, "ground_state": {"method": "r²SCAN", "program": "dft", "energy_above_hull_meV_per_atom": 0, "magnetic_order": "none"}, "notes_on_the_results": {"notes": ["Electrons, whose edge lies at Γ: 1.05 mₑ at 6° from [101], 1.24 at 4° from [10−1] and 120 along b, with a harmonic mean of 1.70. Their density-of-states mass, with all bands and valleys, is 3.15 mₑ. At the edge's own wavevector, the next band lies 0.75 eV higher. Among the states within 0.1 eV of the edge, that vertical distance falls to about 0.50 eV."]}, "run_times": {"this_property": ["r²SCAN single point with band energies, 5 runs (12 atoms, 36 k-points): from 4 s (bands at 64 k-points) to 10 s (bands at 320 k-points) on 16 vCPUs (AMD EPYC), summing to 40 s.", "r²SCAN single point with band energies (12 atoms, 36 k-points, bands at 41 k-points): 10 s on 4 vCPUs (AMD EPYC).", "BoltzTraP2, band interpolation and Boltzmann transport (12 atoms, 4 bands, 626 irreducible k-points): 22 s on 4 vCPUs (AMD EPYC).", "Together these used 13 vCPU-minutes."]}}